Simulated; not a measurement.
{"formula": "CuGaTeSe", "space_group": "Cc", "property": "surface energy and band edges", "of": {"face": "(1 1 -1)", "terminations": ["Se, with Ga at 0.57 Å beneath it as cut", "Cu, with Se at 0.66 Å beneath it as cut"]}, "method": {"name": "r²SCAN+rVV10 on a slab, with HSE06 for the band edges that are marked so", "program": "dft", "known_error": "In our tests on ten faces, ionisation energies were on average 0.4 eV off in HSE06 and 0.8 in r²SCAN, and up to 1.1 and 1.7 too low (MgO), and seven faces' affinities 0.3 and 0.4 eV off on average, and up to 0.9 and 1.2; the surface energy is untested."}, "notes": ["The cut breaks 5.3 Cu–Se (2.40 to 2.41 Å), 2.7 Cu–Te (2.55 Å) and 2.7 Ga–Se (2.44 Å) bonds per nm², for the two new faces together.", "The slab's two sides differ, so its energy and stress are their means, and any pair of numbers is in the order of the terminations.", "The slab is bare and stoichiometric. A learned potential (PET-OMat) chose its cut and starting positions, from which r²SCAN+rVV10 relaxed it, with its middle held. A reconstruction may have been missed.", "The values leave out spin–orbit coupling.", "The remaining notes are on the crystal's structure and ground state.", "r²SCAN+rVV10 puts Cu's and Ag's filled d levels too high, so such a compound's gap is typically 0.6 to 1.1 eV too narrow, and can close."], "caution": "Some of these results are doubtful; see the notes after them.", "structure": {"cell": {"a": 8.189, "b": 8.187, "c": 7.026, "beta": 125.01}, "sites": [["Cu", "4a", 0, 0.138, 0], ["Ga", "4a", 0.0242, 0.3854, 0.4995], ["Te", "4a", 0.1337, 0.1195, 0.7503], ["Se", "4a", 0.1417, 0.3725, 0.2492]], "relaxed_in": "r²SCAN+rVV10", "starting_structure": "a calculated one from the Open Quantum Materials Database", "slab": {"atoms": 32, "thickness_A": 20.6, "surface_cell": {"a": 5.79, "b": 7.06, "gamma": 113.8}}}, "values": {"mean_surface_energy_J_per_m2": 0.59, "ionisation_energy_eV": [5.04, 4.85], "electron_affinity_eV": [4.36, 4.18], "ionisation_energy_hse06_eV": [5.45, 5.26], "electron_affinity_hse06_eV": [4.08, 3.9], "mean_tensile_surface_stress_averaged_over_directions_N_per_m": -0.2, "outer_atoms_move_out_from_slab_middle_A": [{"Se": -0.1}, {"Cu": -0.96}]}, "ground_state": {"method": "r²SCAN+rVV10", "program": "dft", "energy_above_hull_meV_per_atom": 14, "magnetic_order": "none"}, "notes_on_the_results": {"notes": ["Relaxing forms new Cu–Cu bonds of 2.65 Å.", "It moves Cu atoms by up to 1.2 Å, so the values are of a face that has rearranged, and may no longer end as it was cut.", "Another cut of this face gives 0.57 J/m², as the mean of its two sides."]}, "run_times": {"this_property": ["The learned potential PET-OMat, first guess at the structure, which DFT may not use (8 atoms): 10 s on 4 vCPUs (AMD EPYC).", "The learned potential PET-OMat, screening and relaxations of candidate slabs, 3 runs (at most 128 atoms): from 51 s (1 face) to 5.8 min (14 faces) on 16 vCPUs (AMD EPYC), summing to 7.6 min.", "r²SCAN+rVV10 relaxation in a fixed cell, 12 runs (16 k-points, cell with vacuum): from 43 s (24 atoms, 5 steps) to 84 s (40 atoms, 7 steps) on 16 vCPUs (AMD EPYC), summing to 11 min.", "r²SCAN+rVV10 single point, 20 runs (cell with vacuum): from 17 s (24 atoms, 9 k-points) to 55 s (32 atoms, 20 k-points) on 16 vCPUs (AMD EPYC), summing to 12 min.", "r²SCAN+rVV10 single point, 5 runs: from 30 s (8 atoms, 140 k-points) to 60 s (24 atoms, 9 k-points, cell with vacuum) on 4 vCPUs (AMD EPYC), summing to 3.6 min.", "r²SCAN+rVV10 single point with band energies, 6 runs (cell with vacuum): from 61 s (32 atoms, 20 k-points, bands at 29 k-points) to 1.7 min (40 atoms, 16 k-points, bands at 20 k-points) on 16 vCPUs (AMD EPYC), summing to 8.0 min.", "r²SCAN+rVV10 single point with band energies, 2 runs (8 atoms, bands at 1 k-point): 14 s (75 k-points) and 18 s (100 k-points) on 4 vCPUs (AMD EPYC).", "HSE06 single point with band energies (8 atoms, 75 k-points, bands at 2 k-points): 36 s on 16 vCPUs (AMD EPYC).", "HSE06 single point, 6 runs (24 atoms, 9 k-points, cell with vacuum): 8.0 to 16 min each on 16 vCPUs (AMD EPYC), summing to 66 min.", "Together these used 28 vCPU-hours.", "These runs were for 6 cuts of its faces together."]}}